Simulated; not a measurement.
{"formula": "SrRh2O4", "space_group": "Pmmn", "property": "surface energy and band edges", "of": {"face": "(0 1 0)", "termination": "half a plane of Sr, with 2 O at 1.79 Å beneath it as cut"}, "method": {"name": "r²SCAN on a slab, with HSE06 for the band edges that are marked so", "program": "dft", "known_error": "In our tests on ten faces, ionisation energies were on average 0.4 eV off in HSE06 and 0.8 in r²SCAN, and up to 1.1 and 1.7 too low (MgO), and seven faces' affinities 0.3 and 0.4 eV off on average, and up to 0.9 and 1.2; the surface energy is untested."}, "notes": ["The band edges given are the crystal's own.", "The surface stress is rough: in our test on one face of a metal, it went from 0.8 to 1.9 N/m with the mesh and the thickness.", "The cut leaves half of one plane on each side, and a face that ends in a whole plane can have very different values.", "The cut breaks 18.1 Sr–O (2.43 to 2.57 Å) bonds per nm², for the two new faces together.", "The slab is bare and stoichiometric. A learned potential (PET-OMat) chose its cut and starting positions, from which r²SCAN relaxed it, with its middle held. A reconstruction may have been missed.", "The remaining notes are on the crystal's structure and ground state.", "In our tests on compounds of Rh, Ir, Pd, Pt or Au with oxygen or a halogen, the gap in r²SCAN was typically 30 to 50% narrower than HSE06's, which may itself be too wide."], "caution": "Some of these results are doubtful; see the notes after them.", "values": {"surface_energy_J_per_m2": 1.19, "ionisation_energy_eV": 2.39, "electron_affinity_eV": 0.69, "ionisation_energy_hse06_eV": 2.39, "electron_affinity_hse06_eV": -0.79, "work_function_eV": 2.13, "gap_at_face_eV": 0.0, "tensile_surface_stress_averaged_over_directions_N_per_m": 0.0, "outer_atoms_move_out_from_slab_middle_A": {"Sr": -0.34}}, "structure": {"origin_choice": 2, "cell": {"a": 6.176, "b": 11.326, "c": 5.357}, "sites": [["Sr", "2a", 0.25, 0.25, 0.1433], ["Sr", "2b", 0.25, 0.75, 0.463], ["Rh", "4c", 0, 0, 0], ["Rh", "4e", 0.25, 0.0055, 0.502], ["O", "4e", 0.25, 0.0923, 0.8355], ["O", "4e", 0.25, 0.5861, 0.1706], ["O", "8g", 0.0039, 0.5939, 0.6658]], "relaxed_in": "r²SCAN", "starting_structure": "a calculated one from the Materials Project", "slab": {"atoms": 112, "thickness_A": 22.7, "surface_cell": {"a": 5.36, "b": 12.35, "gamma": 90.0}}}, "ground_state": {"method": "r²SCAN", "program": "dft", "energy_above_hull_meV_per_atom": 5, "magnetic_order": "none"}, "notes_on_the_results": {"notes": ["Those differ slightly, which adds to the error of any difference between the runs, and can by itself fail a check.", "Relaxing moves Sr atoms by up to 1.8 Å, so the values are of a face that has rearranged, and may no longer end as it was cut.", "The face has states of its own at the Fermi level. Moments or a larger reconstruction could open a gap and lower the energy.", "HSE06 was run on a mesh that is coarse for a slab with no gap, so its band edges are less sure.", "HSE06 changes the step in potential across the face by 1.0 eV, far more than usual, so its band edges are less sure.", "The remaining notes are on the crystal's structure and ground state.", "The crystal lies 5 meV per atom above another structure of this formula, one built by analogy with a form of CaRh₂O₄, in space group Pnma."]}, "run_times": {"this_property": ["The learned potential PET-OMat, first guess at the structure, which DFT may not use (28 atoms): 8 s on 4 vCPUs (Intel Xeon).", "The learned potential PET-OMat, screening and relaxations of candidate slabs, 4 runs: from 2.0 min (at most 128 atoms, 1 face) to 8.4 min (at most 128 atoms, 13 faces) on 16 vCPUs (AMD EPYC), summing to 15 min.", "r²SCAN relaxation in a fixed cell, 14 runs (cell with vacuum): from 36 s (56 atoms, 6 k-points, 6 steps) to 8.1 min (140 atoms, 8 k-points, 6 steps) on 16 vCPUs (Intel Xeon), summing to 49 min.", "r²SCAN single point, 2 runs (56 atoms, cell with vacuum): 96 s (8 k-points) and 11 min (55 k-points) on 16 vCPUs (Intel Xeon).", "r²SCAN single point (112 atoms, 55 k-points, cell with vacuum): 27 min on 32 vCPUs (Intel Xeon).", "r²SCAN single point, 17 runs: from 23 s (56 atoms, 8 k-points, cell with vacuum) to 15 min (140 atoms, 45 k-points, cell with vacuum) on 16 vCPUs, summing to 54 min.", "r²SCAN single point (28 atoms, 40 k-points): 26 s on 4 vCPUs (Intel Xeon).", "r²SCAN single point with band energies (112 atoms, 55 k-points, bands at 22 k-points, cell with vacuum): 41 min on 32 vCPUs (Intel Xeon).", "HSE06 single point with band energies (28 atoms, 24 k-points, bands at 5 k-points): 77 s on 16 vCPUs (Intel Xeon).", "r²SCAN single point with band energies, 2 runs (28 atoms, 24 k-points, bands at 1 k-point): 21 to 23 s each on 4 vCPUs (Intel Xeon).", "r²SCAN single point with band energies, 4 runs (bands at 14 k-points, cell with vacuum): from 5.0 min (84 atoms, 45 k-points) to 20 min (140 atoms, 45 k-points) on 16 vCPUs (Intel Xeon), summing to 40 min.", "HSE06 single point (56 atoms, 8 k-points, cell with vacuum): 1.7 h on 16 vCPUs (Intel Xeon).", "HSE06 single point, 4 runs (cell with vacuum): from 7.1 min (56 atoms, 8 k-points) to 25 min (84 atoms, 8 k-points) on 16 vCPUs (Intel Xeon), summing to 48 min.", "Together these used 123 vCPU-hours.", "These runs were for 5 cuts of its faces together."]}}